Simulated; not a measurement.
{"formula": "LiTlInI3", "space_group": "P2_1/m", "property": "electric field gradients and quadrupole couplings", "method": {"name": "r²SCAN+rVV10", "program": "dft", "known_error": "In our tests on 74 crystals, 83 quadrupole couplings of various elements lay typically 10% from the measured ones, and within 25% four times in five, though small ones can be far off."}, "notes": ["The gradients are for atoms at rest. Vzz is the tensor's principal value of largest size. A coupling is the size of eQVzz/h, for the isotope's tabulated quadrupole moment Q (Stone, IAEA, INDC(NDS)-0833, 2021). A site's number counts its element's sites in the structure's order.", "Spin–orbit coupling is left out, which can move the gradients at and beside Tl, In and I. In our tests it moved some heavy elements' by next to nothing, and Bi's in Bi₂Se₃ by over half.", "We haven't compared a gradient at Tl with measurement, so the known error doesn't cover it.", "The remaining notes are on the crystal's structure and ground state.", "Without spin–orbit coupling, the gap in r²SCAN+rVV10 of a halide of Tl or Pb is typically about 10% too narrow.", "With spin–orbit coupling a gap in r²SCAN+rVV10 is usually too narrow, so it needn't be nearer the real one than the gap without."], "values": {"sites": {"Li": {"Vzz_1e21_V_per_m2": 0.023, "asymmetry": 0.14, "isotope": "7Li", "quadrupole_coupling_size_MHz": 0.022, "highest_NQR_line_MHz": 0.011}, "Tl": {"Vzz_1e21_V_per_m2": 6.77, "asymmetry": 0.15}, "In": {"Vzz_1e21_V_per_m2": -3.09, "asymmetry": 0.34, "isotope": "115In", "quadrupole_coupling_size_MHz": 57.6, "highest_NQR_line_MHz": 9.51}, "I1": {"Vzz_1e21_V_per_m2": -4.17, "asymmetry": 0.24, "Vzz_axis": "along b", "isotope": "127I", "quadrupole_coupling_size_MHz": 69.3, "highest_NQR_line_MHz": 20.5}, "I2": {"Vzz_1e21_V_per_m2": 2.48, "asymmetry": 0.76, "Vzz_axis": "along a", "isotope": "127I", "quadrupole_coupling_size_MHz": 41.3, "highest_NQR_line_MHz": 11.4}, "I3": {"Vzz_1e21_V_per_m2": 5.65, "asymmetry": 0.71, "Vzz_axis": "along b", "isotope": "127I", "quadrupole_coupling_size_MHz": 94.0, "highest_NQR_line_MHz": 26.1}}}, "structure": {"cell": {"a": 10.054, "b": 4.628, "c": 10.349, "beta": 92.88}, "sites": [["Li", "2e", 0.0894, 0.25, 0.0925], ["Tl", "2e", 0.1434, 0.25, 0.694], ["In", "2e", 0.6257, 0.25, 0.6845], ["I", "2e", 0.1204, 0.25, 0.3566], ["I", "2e", 0.6198, 0.25, 0.3749], ["I", "2e", 0.8191, 0.25, 0.0196]], "relaxed_in": "r²SCAN+rVV10", "starting_structure": "a calculated one from the Alexandria database"}, "ground_state": {"method": "r²SCAN+rVV10", "program": "dft", "energy_above_hull_meV_per_atom": 49, "magnetic_order": "none"}, "notes_on_the_results": {"notes": ["By Löwdin's projections, I1's p orbital along the axis of Vzz holds 1.78 electrons, and the two across it 1.78 each on average; I2's p orbital along the axis of Vzz holds 1.72 electrons, and the two across it 1.75 each on average; I3's p orbital along the axis of Vzz holds 1.84 electrons, and the two across it 1.86 each on average. These counts move charge from anions to cations, so they compare only between sites with like neighbours, and to about 0.03 electron. In our tests an imbalance of under 0.2 electron followed the gradient poorly."]}, "run_times": {"this_property": ["r²SCAN+rVV10 single point with electric field gradients (12 atoms, 84 k-points): 12 s on 16 vCPUs (Intel Xeon).", "r²SCAN+rVV10 single point (12 atoms, 84 k-points): 10 s on 16 vCPUs (AMD EPYC).", "Together these used 5.9 vCPU-minutes."]}}